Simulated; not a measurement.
{"film": "amorphous Y₂Si₂O₇", "gas": "Ne", "method": "Plane-wave PAW DFT in VASP 6.6.1, at Γ, in fixed periodic cells with one neutral molecule or atom of the gas. The learned potential PET-MAD-S 1.6, with D3, proposed the sites and paths, and chose the optimiser's steps. Any structure here was then relaxed on r²SCAN+rVV10's own forces, with a cutoff of 400 eV and VASP's standard PAW datasets for most non-metals. Those settings also gave the vibrations, and leave multiple bonds such as N₂'s about 1% too long. Energies are single points at those structures, with more accurate datasets and a cutoff of 600 eV, in r²SCAN+rVV10, rev-vdW-DF2, PBE0-D3(BJ) and r²SCAN. The last lacks long-range dispersion, and any of them may prefer another site or path than the first's. Spin is assumed to be absent. Energies have no zero-point or thermal term, unless they say so.", "cells": "The film is modelled by 5 periodic cells, with no surface, which were chosen from 8 for a low energy and a wide gap. They were quenched from the melt, with springs to keep hot anions from pairing: 5 by the learned potential NEP89, under 1 GPa, at a median of about 9 K/ps. The learned potential PET-MAD-S 1.6 then annealed each briefly and kept whichever of 210 or more local disturbances lowered it, and r²SCAN+rVV10 relaxed it to zero stress. This case tried 5 of them, with their atoms relaxed again in VASP.", "check_against_measurements": "This case has no verdict of its own. r²SCAN+rVV10's medians, with zero-point energy, were compared with measurements by marks that were set beforehand. For He, Ne, H₂, O₂, Ar and N₂ in plain, melt-quenched amorphous SiO₂ they're 0.07 eV from silica glass's heats of solution on average, and five bind too strongly. That passes the mark of 0.1 eV, but is 64% of their mean size, so it shows little more than that they're small. SiO₂ of ordinary density that was built by bond switching does the same.", "known_errors": "These are in r²SCAN+rVV10, with percentages of the values' mean size. A case's cells scatter by 0.12 eV (33%) on average, as a standard deviation, so a median of five is itself rough. In cells of 22 films, nearly all of light elements, eight k-points, relaxing at the final settings, or single points in a second code (our DFT code) each moved the value by at most 0.006 eV (under 2%) on average, as did eight copies of the cell with one molecule, in the learned potential. A harder search from another seed found a site more than 0.05 eV lower in 1 of 30 cells, by 0.38 eV (57% of that one).", "film_alone": {"atoms_in_a_cell": {"O": 70, "Si": 20, "Y": 20}, "density_g_per_cm3": 4.0, "median_gap_at_Γ_eV": {"r²SCAN+rVV10": 4.72, "rev-vdW-DF2": 4.17, "PBE0-D3(BJ)": 6.71, "r²SCAN": 4.83}}, "definitions": "A cell's energy of solution is that of moving one molecule or atom from the vacuum to the lowest site found in that cell, and is negative where it binds. The gas has to stay whole, with no new covalent bond, though it may bind to a metal's ion, and H₂O, NH₃, HF and H₂ to any cation. The potential relaxed it from dozens of starts in each cell, and r²SCAN+rVV10 from the lowest few of those. A real film also has rare sites that cells so small lack, which could hold the first of a gas more tightly. The gas's vibrations are harmonic, with the film held. One whose force constant is negative or under 0.05 eV/Å² is listed as soft, and is raised to that wherever it's used. The film's strain energy is that of its atoms as they stand, with the gas taken away, minus the relaxed film's. Two of the film's atoms count as bonded up to 0.33 Å beyond their covalent radii's sum, but not a metal to a metal, Si or Ge, nor two cations that only share an edge. A bond is listed as broken or made only if their distance also changes by more than 0.5 Å.", "cells_with_a_value": 5, "median_energy_of_solution_eV": {"r²SCAN+rVV10": -0.01, "rev-vdW-DF2": 0.13, "PBE0-D3(BJ)": 0.12, "r²SCAN": 0.11}, "methods_with_dispersion_agree": {"on_the_sign": false, "spread_eV": 0.14}, "r²SCAN+rVV10's_median_with_the_gas's_zero-point_energy_eV": 0.01, "by_cell": {"cell 1": {"energy_above_the_free_gas_eV": {"r²SCAN+rVV10": -0.07, "rev-vdW-DF2": 0.06, "PBE0-D3(BJ)": 0.06, "r²SCAN": 0.06}, "r²SCAN+rVV10": {"zero-point_energy_above_the_free_gas's_eV": 0.02, "gas's_wavenumbers_per_cm": [50, 140, 150], "nearest_contacts_Å": "Ne···O 2.63, Ne···O 2.77, Ne···O 2.78, Ne···Si 2.83, Ne···O 2.94, Ne···O 2.95", "gas's_Bader_charge": -0.04, "from_its_centre_to_the_untouched_film's_nearest_atom_Å": 2.57, "film's_largest_move_Å": "O 0.07", "film's_strain_energy_eV": 0.01, "film's_bonds_changed": "none", "film's_atoms_within_4_Å_of_that_centre": "O -1.76 1.96 0.02; O 1.25 -0.70 -2.38; O 0.83 -2.35 1.23; Si 0.06 -1.48 2.41; O -1.52 -1.42 2.08; O 0.68 -0.06 2.87; O 0.62 2.03 -2.17; O 2.54 1.61 0.69; O -1.79 0.41 -2.70; Y 2.68 0.79 -1.72; O -3.16 -1.14 -0.86; O 0.50 3.28 1.12; Y 1.90 -2.59 -1.64; Si -2.64 -0.89 -2.36; O -2.11 1.49 2.60; O 3.53 -0.87 -0.59; Y -1.80 2.52 -2.02; Si -2.45 2.45 1.35; Y -0.03 2.08 3.19; Y 0.11 0.40 -3.86; O -1.60 -2.08 -2.92; Si 2.09 3.05 1.33"}}, "cell 2": {"energy_above_the_free_gas_eV": {"r²SCAN+rVV10": 0.0, "rev-vdW-DF2": 0.15, "PBE0-D3(BJ)": 0.14, "r²SCAN": 0.13}, "r²SCAN+rVV10": {"zero-point_energy_above_the_free_gas's_eV": 0.03, "gas's_wavenumbers_per_cm": [90, 150, 200], "nearest_contacts_Å": "Ne···O 2.59, Ne···Y 2.62, Ne···O 2.64, Ne···O 2.71, Ne···O 2.89, Ne···O 2.90", "gas's_Bader_charge": -0.03, "from_its_centre_to_the_untouched_film's_nearest_atom_Å": 2.5, "film's_largest_move_Å": "O 0.09", "film's_strain_energy_eV": 0.03, "film's_bonds_changed": "none", "film's_atoms_within_4_Å_of_that_centre": "O -0.12 -1.99 -1.65; Y -0.84 0.82 2.35; O 0.49 2.17 -1.42; O 1.00 -0.48 2.47; O -0.28 2.66 1.11; O -2.75 -0.92 -0.11; O 2.29 -1.79 -0.53; O -2.48 1.46 0.95; Si 0.68 3.10 -0.08; Si 1.20 -2.79 -1.16; O 1.63 0.21 -2.82; Si -3.30 0.61 -0.10; Si 0.81 1.67 -2.92; Y -1.86 -2.97 -0.58; Si 2.57 -0.07 2.51; O 2.16 2.87 0.57; O 3.54 -0.20 1.21; O -3.17 1.49 -1.52; O -0.56 1.12 -3.65; O -2.65 -0.39 2.77; Y -0.36 -1.24 -3.72; O -2.38 -0.90 -3.03"}}, "cell 3": {"energy_above_the_free_gas_eV": {"r²SCAN+rVV10": 0.0, "rev-vdW-DF2": 0.19, "PBE0-D3(BJ)": 0.2, "r²SCAN": 0.14}, "r²SCAN+rVV10": {"zero-point_energy_above_the_free_gas's_eV": 0.03, "gas's_wavenumbers_per_cm": [120, 180, 200], "nearest_contacts_Å": "Ne···O 2.56, Ne···Y 2.64, Ne···O 2.69, Ne···Y 2.70, Ne···O 2.77, Ne···O 2.79", "gas's_Bader_charge": -0.03, "from_its_centre_to_the_untouched_film's_nearest_atom_Å": 2.5, "film's_largest_move_Å": "O 0.06", "film's_strain_energy_eV": 0.02, "film's_bonds_changed": "none", "film's_atoms_within_4_Å_of_that_centre": "O -1.26 1.36 1.76; Y 2.09 1.55 -0.47; O 2.36 -0.82 -1.01; Y -1.29 0.34 -2.34; O 1.39 1.67 1.72; O -1.68 -1.78 1.35; O 0.05 -2.81 -0.17; O 0.68 1.49 -2.31; Si -1.50 -2.40 -0.14; O -2.25 -1.34 -1.10; Si 0.06 1.87 2.60; O -0.04 -1.59 -2.78; O -2.94 1.34 -1.33; O 2.17 -1.73 2.21; O 1.01 3.55 -0.05; Y 1.44 -2.92 -1.83; Si -2.79 1.60 2.24"}}, "cell 4": {"energy_above_the_free_gas_eV": {"r²SCAN+rVV10": -0.03, "rev-vdW-DF2": 0.11, "PBE0-D3(BJ)": 0.11, "r²SCAN": 0.1}, "r²SCAN+rVV10": {"zero-point_energy_above_the_free_gas's_eV": 0.02, "gas's_wavenumbers_per_cm": [80, 100, 190], "nearest_contacts_Å": "Ne···O 2.64, Ne···O 2.69, Ne···O 2.80, Ne···O 2.88, Ne···O 2.95, Ne···O 2.98", "gas's_Bader_charge": -0.04, "from_its_centre_to_the_untouched_film's_nearest_atom_Å": 2.56, "film's_largest_move_Å": "O 0.13", "film's_strain_energy_eV": 0.02, "film's_bonds_changed": "none", "film's_atoms_within_4_Å_of_that_centre": "O -1.52 2.10 0.50; O 0.69 -2.27 -1.26; O 2.27 -1.47 0.70; O -0.50 1.59 -2.34; O 1.52 2.30 1.04; O -1.41 -1.68 2.02; O -2.96 -0.27 0.40; Y 1.31 2.29 -1.46; O 1.24 -0.34 2.82; Si 2.18 -2.22 -0.73; Si -2.93 1.37 0.26; O 3.03 0.94 -0.72; Y 0.60 -2.42 2.10; Y 2.93 0.48 1.53; O -1.80 -0.61 -2.88; Si -2.82 -0.99 1.95; Si -0.80 0.52 -3.54; Y -0.38 3.12 2.16; O 0.55 -0.43 -3.80; O -3.31 1.62 -1.31; Y -0.40 -2.43 -3.07; O 3.21 -1.46 -1.84"}}, "cell 5": {"energy_above_the_free_gas_eV": {"r²SCAN+rVV10": -0.01, "rev-vdW-DF2": 0.13, "PBE0-D3(BJ)": 0.12, "r²SCAN": 0.11}, "r²SCAN+rVV10": {"zero-point_energy_above_the_free_gas's_eV": 0.02, "gas's_wavenumbers_per_cm": [90, 140, 170], "nearest_contacts_Å": "Ne···O 2.60, Ne···O 2.62, Ne···O 2.71, Ne···O 2.73, Ne···O 2.81, Ne···Y 2.84", "gas's_Bader_charge": -0.03, "from_its_centre_to_the_untouched_film's_nearest_atom_Å": 2.56, "film's_largest_move_Å": "O 0.09", "film's_strain_energy_eV": 0.02, "film's_bonds_changed": "none", "film's_atoms_within_4_Å_of_that_centre": "O 2.58 -0.31 0.02; O -1.38 -1.73 1.39; O 0.13 2.48 1.10; O -1.74 -0.82 -1.93; O -1.35 2.27 -0.96; Y 1.78 1.09 1.93; O 0.44 -2.34 -2.09; Si -0.18 3.20 -0.33; Y -2.79 -1.84 -0.41; Si -0.82 -1.59 -2.94; O -0.26 0.64 3.48; O 1.65 -0.89 3.04; O 1.04 3.16 -1.43; O 1.08 -3.45 0.39; Y 2.77 1.72 -1.60; Si 0.22 -3.63 -0.98; O 2.92 2.37 0.47; Y 2.56 -2.42 1.74"}}}, "run_times": ["r²SCAN+rVV10 relaxation and vibrations of the free gas, in VASP (1 atoms): 50 s on 16 vCPUs (AMD EPYC).", "single points in r²SCAN+rVV10, then rev-vdW-DF2, then r²SCAN, then PBE0-D3(BJ), in VASP, 16 runs (1 to 111 atoms): 209 to 3,368 s each on 16 vCPUs (AMD EPYC, Intel Xeon).", "r²SCAN+rVV10 relaxation of the film alone, in VASP, 10 runs (110 atoms): 250 to 2,877 s each on 16 vCPUs (AMD EPYC, Intel Xeon).", "the search for sites and paths with the learned potential PET-MAD-S 1.6, 5 runs (111 atoms): 2,204 to 5,870 s each on 16 vCPUs (AMD EPYC).", "r²SCAN+rVV10 relaxation of the gas at a site, in VASP, 17 runs (111 atoms): 222 to 637 s each on 16 vCPUs (AMD EPYC, Intel Xeon).", "r²SCAN+rVV10 search for the saddle at a top, in VASP, 37 runs (111 atoms): 448 to 4,263 s each on 16 vCPUs (AMD EPYC, Intel Xeon).", "r²SCAN+rVV10 relaxations from both sides of the highest top, in VASP, 5 runs (111 atoms): 1,657 to 2,871 s each on 16 vCPUs (AMD EPYC, Intel Xeon).", "single points in r²SCAN+rVV10, in VASP, 10 runs (110 atoms): 254 to 446 s each on 16 vCPUs (AMD EPYC, Intel Xeon).", "r²SCAN+rVV10 vibrations of the gas in the held film, in VASP, 10 runs (111 atoms): 428 to 1,454 s each on 16 vCPUs (AMD EPYC, Intel Xeon)."]}